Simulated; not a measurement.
{"formula": "Mg2Hf4CN", "space_group": "P-3m1", "property": "orbital make-up of the electronic states", "method": {"name": "r²SCAN, with Löwdin's projections of the states", "program": "our DFT code", "known_error": "In our tests on 61 crystals, our DFT code and VASP agreed within 0.05 eV on a centre and 1 point on a share nine times in ten, but another choice of orbitals often changes a share by 10 to 60% of itself, and typically moves a centre by 0.1 eV, or by 0.3 for an early metal's d and 0.7 for a metal's p."}, "notes": ["Our DFT code projects the states on free atoms' orbitals, made orthogonal by Löwdin's method, and our own script averages over energy, so counts and shares are approximate.", "A shell's centre is the mean energy of the middle 80% of its filled states, over all its element's atoms, and its marks are the means around their 10% and 90% points. Its count includes its share of the bonds, so a formally empty shell has one too.", "What a shell has below the lowest energy that is counted, as in the 2s bands of N, O and F, is left out, so its count can be short.", "Energies are from the Fermi level, and states are counted down to −12 eV. A shell may have gaps between its marks, so its centre is a mean and needn't be a level. Weight in a distant band can pull a mark far out, and the centre too.", "Densities of states are of both spins, and are converged to about 5%, except beside narrow peaks and in dips. Those at the Fermi level are averaged over about 0.1 eV, so beside a steep edge they take in its tail.", "The rest of the states lies in shells that aren't named, such as most elements' outer s, or in no orbital, as between the atoms. Most metals' empty p shells aren't projected on, so their neighbours' counts and shares take in part of that weight.", "These states are calculated without spin–orbit coupling, which would split Hf 5d."], "structure": {"cell": {"a": 3.262, "c": 15.404}, "sites": [["Mg", "2d", "1/3", "2/3", 0.2526], ["Hf", "2d", "1/3", "2/3", 0.5784], ["Hf", "2d", "1/3", "2/3", 0.9198], ["C", "1a", 0, 0, 0], ["N", "1b", 0, 0, 0.5]], "relaxed_in": "r²SCAN", "starting_structure": "a calculated one from the Open Quantum Materials Database"}, "values": {"filled_shells": {"Hf 5d": {"electrons_per_atom": 3.0, "centre_eV": -2.35, "lower_mark_eV": -6.5, "upper_mark_eV": -0.4}, "C 2p": {"electrons_per_atom": 3.3, "centre_eV": -3.59, "lower_mark_eV": -5.2, "upper_mark_eV": -2.2}, "N 2p": {"electrons_per_atom": 4.1, "centre_eV": -5.81, "lower_mark_eV": -7.0, "upper_mark_eV": -4.2}}, "states_at_the_fermi_level_per_eV_per_atom": 0.45, "mean_states_per_eV_per_atom_in_ranges_from_the_fermi_level": {"−1.5 to 0 eV": 0.62, "−0.3 to 0 eV": 0.53, "0 to 0.3 eV": 0.42, "0 to 1.5 eV": 0.41}, "shares_at_the_fermi_level_percent": {"Hf 5d": 73, "N 2p": 3, "C 2p": 2, "the rest": 22}, "states_at_the_fermi_level_per_eV_per_atom_of_its_element": {"Hf 5d": 0.66, "C 2p": 0.085, "N 2p": 0.11}}, "ground_state": {"method": "r²SCAN", "program": "our DFT code", "energy_above_hull_meV_per_atom": 75, "magnetic_order": "none"}, "notes_on_the_results": {"notes": ["Within 1.5 eV of the Fermi level the density of states, per eV and atom and averaged over about 0.1 eV, is highest (0.80) at −0.65 eV. It stays above half of that from −1.93 to +0.58 eV, which reaches beyond those 1.5 eV. Within 1.5 eV of the Fermi level it is lowest (0.35) at +0.65 eV."]}, "run_times": {"this_property": ["Our DFT code, r²SCAN single point with density of states (8 atoms, 507 k-points, 2,645-point k-mesh for the density of states): 16 s on 16 vCPUs (AMD EPYC)."]}}